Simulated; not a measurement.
{"formula": "PbZrO3", "space_group": "Amm2", "property": "spontaneous polarisation and its reversal", "method": {"name": "r²SCAN, by the Berry phase along a path from a relaxed non-polar structure, at 0 K", "program": "The DFT code, with our own scripts for that structure, the path, the branch and the barrier", "known_error": "In our tests on 22 ferroelectric phases, the polarisation at 0 K was typically 28% from the one measured at finite temperature and usually too high, by half or more in all five with barriers under 5 meV per atom. At worst it was 6.6 times the measured one in SrBi₂Ta₂O₉ and 3.5 times in Sn₂P₂S₆, or 1.9 and 2.3 times other published values, which we took up only after seeing those misses. No measurement tests the barrier or the field."}, "notes": ["The polarisation is the change from the reference, a non-polar structure halfway to the reversed crystal, on the one branch that the Berry phase follows over 6 points of a path from there to the crystal, which are interpolated and not relaxed. It is the charge that this route carries, and one that moves other atoms, or turns whole molecules, can give another size or the opposite sign.", "The reference was relaxed with its symmetry held, and is given with its own axes, origin and order of sites.", "The shifts of the crystal's sites run from the reference to the crystal, and are measured from the mean of the O atoms.", "The reference is the top of the path. Another route could be easier.", "The ideal field comes from the path's steepest slope of the energy against the polarisation, with the whole crystal turning over at once. Real crystals switch at far lower fields, by moving the walls between domains, if they don't break down first.", "Where a cation has a lone pair, as Pb, Bi and Sn can, r²SCAN can greatly overstate the polar distortion, as it did in PbTiO₃ and Sn₂P₂S₆.", "The values leave out spin–orbit coupling.", "The remaining notes are on the crystal's structure and ground state.", "A real form can lie above another if it is made at high pressure or temperature. DFT can also misrank two forms, as r²SCAN puts rutile above anatase, and hcp Co above bcc.", "The gap in r²SCAN is typically 20 to 30% too narrow, by our tests.", "With spin–orbit coupling a gap in r²SCAN is usually too narrow, so it needn't be nearer the real one than the gap without."], "caution": "The crystal's structure or ground state is in some doubt; see the notes after the results.", "values": {"spontaneous_polarisation_μC_per_cm2": 74.2, "switching_barrier_upper_bound_meV_per_atom": 50.3, "polar_well_depth_upper_bound_meV_per_atom": 50.3, "ideal_switching_field_upper_bound_MV_per_cm": 11.5, "its_components_along_the_axes_μC_per_cm2": {"c": 74.2}, "quanta_between_branches_μC_per_cm2": {"c": 132}, "shifts_along_the_polarisation_Å": {"Pb": 0.62, "Zr": 0.26, "O1": -0.05, "O2": 0.03}, "reference_band_gap_eV": 2.85, "reference_energy_above_the_crystal_meV_per_atom": 50.3, "reference_structure": {"space_group": "Pm-3m", "cell": {"a": 4.16}, "sites": [["Pb", "1a", 0, 0, 0], ["Zr", "1b", 0.5, 0.5, 0.5], ["O", "3c", 0, 0.5, 0.5]]}}, "structure": {"cell": {"a": 4.134, "b": 5.894, "c": 6.024}, "sites": [["Pb", "2a", 0, 0, 0], ["Zr", "2b", 0.5, 0, 0.4408], ["O", "2a", 0, 0, 0.3889], ["O", "4e", 0.5, 0.2342, 0.1517]], "relaxed_in": "r²SCAN", "starting_structure": "a calculated one from the Materials Project"}, "ground_state": {"method": "r²SCAN", "program": "dft", "energy_above_hull_meV_per_atom": 41, "magnetic_order": "none"}, "notes_on_the_results": {"notes": ["The path has a gap at every point that was calculated.", "The remaining notes are on the crystal's structure and ground state.", "Another structure of this formula, a measured one (COD 2003071) in space group Pbam, lies 7 meV per atom below the crystal."]}, "run_times": {"this_property": ["r²SCAN relaxation (5 atoms, 128 k-points, 8 steps): 9 s on 4 vCPUs (AMD EPYC).", "r²SCAN single point (5 atoms, 500 k-points): 2 s on 4 vCPUs (AMD EPYC).", "r²SCAN single point with band energies, 3 runs (5 atoms, 128 k-points): from 1 s (bands at 19 k-points) to 2 s (bands at 49 k-points) on 4 vCPUs (AMD EPYC), summing to 4 s.", "r²SCAN single point with Berry-phase polarisation, 6 runs (5 atoms, 6×6×6 k-mesh): 2 to 6 s each on 4 vCPUs (AMD EPYC), summing to 29 s.", "Together these used 2.9 vCPU-minutes."]}}